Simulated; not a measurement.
{"material": "amorphous SiO₂/largely crystalline HfO₂ with an oxide layer of 50% U and 50% Zr", "family": "dipole layers between amorphous silica and largely crystalline hafnia", "design": {"dopant": "U", "codopant": "Zr", "share": 50}, "added_cations_1e14_per_cm2": {"U": 3.63, "Zr": 3.63}, "method": "Learned potentials made this structure. NEP89 quenched the two films, and PET-MAD relaxed them, and then, with every mass set to 25 u, melted the middle of the stack at 5000 K, held it at 3200 K for 4.5 ps, cooled it to 1400 K in 9 ps and then to 100 K, and relaxed it. r²SCAN at 500 eV (PAW, Γ point, dipole correction) then relaxed it for up to 12 steps, towards 0.12 eV/Å. Atoms tagged 0 stayed where the potentials put them, and those tagged 2 moved as one body. The undoped stacks' and crystalline oxides' values were calculated beforehand in the DFT code, with the same PAW files. A threshold shift is the vacuum step of a blank, which is the same stack with a layer of HfO₂, less this stack's.", "check_against_measurements": "This method missed its check: for six elements, differences between mean shifts were 0.32 V off, where 0.25 was allowed and predicting no change gives 0.44. That supports a large change's direction, and not its size. The other quantities are unchecked. No measured shift was compared for U. No measured shift was compared for Zr.", "limits": "There is no silicon channel, gate metal or fixed charge, and the layer was put at the interface by hand. The potentials have no explicit long-range electrostatics. PET-MAD's energies favour large dipoles more than r²SCAN's do, so it probably exaggerates differences between layers. The slab's free faces can set its gap. The melt's height is fixed by an assumed volume for each oxide, which the added thickness mostly repeats.", "note": "This is one small glass. Its step scatters from glass to glass by 0.6 to 1.2 V, depending on the layer, so only the mean of many is a prediction. A state's shares are as the DFT code divides it among the atoms, and another division would give other shares.", "zero_of_the_shifts": "The blank only adds HfO₂ to HfO₂, which should shift nothing, yet its vacuum step lies 0.26 ± 0.05 V from that of the stack with no layer, for an unknown cause. So the zero of these shifts is unsure by about that much, and those from the blank were mostly more negative than the measured ones. This layer's mean shift is negative from the blank and positive from the stack with no layer, so the calculation doesn't show which way it moves a threshold.", "threshold_shift_of_all_cells_V": {"mean": -0.184, "standard_error": 0.067, "cells": 123, "mean_from_the_stack_with_no_layer": 0.084}, "r2SCAN": {"vacuum_step_hafnia_less_silica_eV": -0.848, "slab_gap_eV": 1.457, "highest_filled_state_shares": {"O": 0.93, "Si": 0.0, "Hf": 0.05, "Zr": 0.0, "U": 0.01}, "lowest_empty_state_shares": {"O": 0.08, "Si": 0.0, "Hf": 0.0, "Zr": 0.0, "U": 0.92}, "threshold_shift_V": -0.974, "largest_force_left_eV_per_angstrom": 0.287, "dopants": {"U": {"effective_coordination_number": 4.52, "oxygen_bond_angstrom": 2.027, "share_of_its_oxygens_on_Si": 0.22, "share_of_its_oxygens_on_Hf": 0.39}, "Zr": {"effective_coordination_number": 5.17, "oxygen_bond_angstrom": 2.066, "share_of_its_oxygens_on_Si": 0.26, "share_of_its_oxygens_on_Hf": 0.47}}, "Si_O_Si_bridges": 43, "oxygens_on_one_Si": 10, "O_O_bonds": 0}, "structure_from_the_learned_potentials": {"cell_angstrom": [10.5, 10.5, 30.0], "elements": "O O Si O O O O O O Si Si Si Si O O Si O Si O O O Si Si O O Si O O Si O O O O Si O Si Si O O Si O O O O O O O O Si O O O Si O O O O Si Si Si Si O Si Si O O O O O Si O O Hf O O Hf O Hf Hf O O O Hf Hf O O Hf O Hf O Hf O O O Hf O Hf O O O O O Hf O O O O O O O O O O O O O O O O Hf O O Hf Hf O O O Hf O O Hf Hf O O O Hf O O Hf Hf O Hf Hf Hf O O O O O O Zr O O O O U O U O O U Zr U O O Zr O O O O Zr O", "tags": "1100100101001000111011101110101010011110011010010110010101100001001110102121212121212111222222121111122122221112111121111112112222112222122121221111111111111111111111111111", "positions_angstrom": [[0.374, 2.679, 13.622], [4.429, 8.273, 9.972], [0.344, 5.976, 6.246], [9.718, 9.804, 5.435], [4.312, 2.705, 10.426], [4.152, 6.838, 7.933], [7.251, 0.693, 5.319], [9.806, 5.011, 13.124], [0.529, 8.757, 7.554], [6.996, 9.021, 11.134], [0.458, 9.596, 8.926], [3.5, 6.407, 6.506], [7.185, 5.85, 10.388], [6.832, 5.11, 6.796], [0.654, 3.058, 7.978], [5.507, 4.121, 6.665], [6.931, 10.035, 9.838], [9.779, 8.943, 11.573], [7.739, 6.003, 8.908], [6.113, 8.684, 7.939], [1.66, 2.542, 10.312], [5.539, 3.496, 9.755], [9.353, 6.535, 13.472], [4.323, 5.068, 6.049], [10.201, 8.328, 20.57], [2.058, 9.818, 11.419], [7.922, 8.465, 16.017], [5.189, 3.599, 8.173], [0.479, 2.14, 9.29], [5.562, 2.706, 5.793], [8.394, 1.487, 16.548], [8.28, 10.356, 7.522], [8.54, 2.735, 12.431], [6.818, 10.139, 8.206], [4.544, 0.043, 5.403], [2.972, 2.307, 11.255], [5.014, 9.63, 17.122], [5.651, 9.075, 12.046], [9.798, 9.017, 9.918], [5.759, 1.071, 5.956], [3.595, 9.379, 7.553], [7.133, 7.382, 10.88], [6.943, 2.724, 10.126], [9.48, 6.137, 7.176], [0.928, 4.424, 15.842], [8.721, 3.647, 7.527], [3.735, 7.748, 5.544], [1.808, 9.405, 9.86], [0.486, 8.895, 5.919], [9.56, 2.468, 10.031], [9.856, 7.453, 12.209], [1.92, 6.02, 6.724], [4.563, 8.34, 8.357], [3.56, 10.339, 17.068], [1.916, 9.595, 5.475], [5.757, 5.012, 10.394], [0.292, 7.362, 5.35], [4.402, 8.095, 11.608], [8.335, 3.154, 10.873], [8.717, 0.44, 6.051], [3.476, 9.358, 5.925], [0.119, 4.393, 5.768], [10.071, 3.192, 6.762], [9.461, 3.499, 13.556], [9.642, 1.796, 6.049], [0.574, 0.648, 8.55], [2.982, 8.689, 12.115], [2.852, 0.725, 11.595], [1.314, 8.017, 18.334], [8.234, 5.179, 7.663], [8.306, 9.503, 11.96], [5.866, 0.78, 7.552], [6.546, 5.914, 23.154], [5.715, 3.369, 13.79], [4.797, 7.028, 22.863], [1.266, 9.704, 20.564], [6.544, 4.541, 24.626], [8.275, 4.193, 20.553], [1.298, 3.25, 24.254], [8.209, 5.802, 19.305], [3.048, 4.542, 24.625], [4.786, 5.879, 19.07], [8.297, 8.501, 24.25], [1.664, 9.604, 17.13], [1.299, 9.756, 22.667], [1.344, 3.003, 18.815], [1.151, 4.138, 20.565], [10.08, 0.277, 21.065], [3.045, 5.914, 23.152], [3.046, 9.791, 24.626], [10.047, 0.668, 23.15], [10.046, 4.544, 24.627], [3.047, 2.1, 24.681], [6.547, 7.35, 24.679], [2.975, 1.848, 19.292], [1.298, 4.505, 22.67], [6.69, 1.615, 19.172], [1.237, 5.708, 19.231], [6.242, 0.249, 17.171], [1.613, 0.241, 18.867], [6.528, 8.436, 20.679], [8.295, 4.506, 22.671], [8.297, 3.25, 24.254], [8.246, 0.343, 19.028], [10.047, 2.102, 24.678], [3.046, 7.35, 24.677], [4.797, 1.779, 22.864], [10.047, 7.353, 24.678], [8.373, 8.267, 18.776], [2.125, 8.151, 15.664], [0.561, 1.962, 16.454], [8.295, 9.755, 22.666], [9.776, 5.016, 17.634], [3.082, 8.458, 20.385], [9.956, 3.181, 20.772], [6.403, 6.276, 17.215], [8.296, 7.03, 22.863], [3.096, 5.695, 20.977], [6.422, 5.671, 20.998], [4.825, 9.672, 20.501], [3.077, 6.01, 17.188], [6.648, 0.438, 20.967], [9.976, 6.797, 19.295], [6.546, 0.665, 23.154], [2.984, 0.448, 21.027], [3.016, 3.116, 20.835], [10.046, 9.794, 24.62], [1.298, 8.501, 24.25], [4.796, 9.752, 22.669], [1.298, 1.782, 22.863], [8.405, 9.56, 20.555], [4.757, 4.353, 20.546], [4.798, 4.503, 22.668], [6.547, 2.1, 24.68], [6.547, 9.792, 24.625], [4.797, 8.498, 24.252], [5.19, 8.651, 15.847], [8.296, 1.781, 22.862], [3.046, 0.665, 23.154], [6.603, 6.997, 19.236], [1.296, 7.03, 22.862], [2.907, 6.802, 19.228], [10.046, 5.916, 23.154], [4.798, 3.249, 24.252], [10.34, 6.907, 14.747], [4.796, 0.805, 19.302], [8.717, 3.467, 14.987], [7.798, 6.66, 13.86], [5.118, 8.675, 18.528], [4.444, 3.366, 18.655], [4.822, 4.847, 17.08], [5.061, 5.668, 15.1], [4.561, 6.619, 12.268], [8.199, 3.065, 18.724], [8.268, 4.794, 10.993], [1.559, 6.322, 15.69], [3.09, 3.235, 12.593], [6.772, 2.178, 15.158], [3.591, 3.387, 15.891], [7.054, 0.774, 14.094], [9.874, 3.178, 17.234], [4.406, 4.927, 13.37], [2.1, 2.802, 14.744], [2.486, 1.016, 14.639], [6.306, 3.397, 16.549], [8.428, 9.973, 17.109], [2.56, 5.269, 14.14], [6.454, 3.105, 20.568], [10.324, 9.884, 16.66], [0.554, 9.828, 12.084], [6.541, 7.244, 15.413], [10.013, 5.687, 21.023]]}, "structure_after_r2SCAN": {"cell_angstrom": [10.5, 10.5, 30.0], "elements": "O O Si O O O O O O Si Si Si Si O O Si O Si O O O Si Si O O Si O O Si O O O O Si O Si Si O O Si O O O O O O O O Si O O O Si O O O O Si Si Si Si O Si Si O O O O O Si O O Hf O O Hf O Hf Hf O O O Hf Hf O O Hf O Hf O Hf O O O Hf O Hf O O O O O Hf O O O O O O O O O O O O O O O O Hf O O Hf Hf O O O Hf O O Hf Hf O O O Hf O O Hf Hf O Hf Hf Hf O O O O O O Zr O O O O U O U O O U Zr U O O Zr O O O O Zr O", "tags": "1100100101001000111011101110101010011110011010010110010101100001001110102121212121212111222222121111122122221112111121111112112222112222122121221111111111111111111111111111", "positions_angstrom": [[0.326, 2.564, 13.472], [4.418, 8.319, 9.963], [0.344, 5.976, 6.246], [9.718, 9.804, 5.435], [4.331, 2.67, 10.431], [4.152, 6.838, 7.933], [7.251, 0.693, 5.319], [9.987, 4.978, 12.907], [0.529, 8.757, 7.554], [6.986, 9.02, 11.123], [0.458, 9.596, 8.926], [3.5, 6.407, 6.506], [7.159, 5.853, 10.364], [6.832, 5.11, 6.796], [0.654, 3.058, 7.978], [5.507, 4.121, 6.665], [6.924, 10.052, 9.841], [9.774, 8.947, 11.511], [7.703, 6.016, 8.883], [6.113, 8.684, 7.939], [1.677, 2.534, 10.277], [5.542, 3.475, 9.742], [9.433, 6.478, 13.221], [4.323, 5.068, 6.049], [10.276, 8.738, 20.008], [2.039, 9.804, 11.425], [7.967, 8.527, 15.656], [5.189, 3.599, 8.173], [0.483, 2.131, 9.275], [5.562, 2.706, 5.793], [8.293, 1.738, 16.381], [8.28, 10.356, 7.522], [8.488, 2.775, 12.379], [6.818, 10.139, 8.206], [4.544, 0.043, 5.403], [2.969, 2.282, 11.221], [5.046, 9.702, 16.681], [5.651, 9.081, 12.052], [9.754, 9.081, 9.874], [5.759, 1.071, 5.956], [3.595, 9.379, 7.553], [7.091, 7.389, 10.837], [6.954, 2.708, 10.064], [9.48, 6.137, 7.176], [0.972, 4.4, 15.515], [8.721, 3.647, 7.527], [3.735, 7.748, 5.544], [1.792, 9.386, 9.868], [0.486, 8.895, 5.919], [9.574, 2.465, 10.024], [9.917, 7.406, 11.974], [1.92, 6.02, 6.724], [4.563, 8.34, 8.357], [3.603, 10.372, 16.698], [1.916, 9.595, 5.475], [5.749, 4.98, 10.404], [0.292, 7.362, 5.35], [4.397, 8.121, 11.588], [8.33, 3.162, 10.812], [8.717, 0.44, 6.051], [3.476, 9.358, 5.925], [0.119, 4.393, 5.768], [10.071, 3.192, 6.762], [9.502, 3.529, 13.414], [9.642, 1.796, 6.049], [0.574, 0.648, 8.55], [2.978, 8.69, 12.113], [2.836, 0.714, 11.606], [1.334, 8.188, 17.648], [8.234, 5.179, 7.663], [8.305, 9.454, 11.964], [5.866, 0.78, 7.552], [6.54, 6.308, 22.764], [5.72, 3.329, 13.65], [4.792, 7.422, 22.473], [1.258, 10.115, 20.165], [6.539, 4.935, 24.236], [8.291, 4.577, 20.204], [1.293, 3.644, 23.864], [8.258, 6.107, 18.882], [3.042, 4.935, 24.235], [4.804, 6.197, 18.706], [8.292, 8.895, 23.86], [1.641, 9.973, 16.528], [1.294, 10.15, 22.278], [1.232, 3.359, 18.476], [1.141, 4.524, 20.248], [10.064, 0.662, 20.663], [3.04, 6.308, 22.762], [3.041, 10.185, 24.236], [10.041, 1.062, 22.76], [10.041, 4.938, 24.237], [3.042, 2.494, 24.291], [6.542, 7.744, 24.289], [2.948, 2.18, 18.956], [1.293, 4.899, 22.281], [6.719, 2.021, 18.487], [1.308, 6.07, 18.91], [6.24, 0.35, 16.636], [1.643, 0.54, 18.396], [6.549, 8.784, 20.312], [8.29, 4.9, 22.282], [8.292, 3.644, 23.864], [8.172, 0.645, 18.616], [10.042, 2.496, 24.288], [3.04, 7.744, 24.287], [4.792, 2.173, 22.474], [10.042, 7.747, 24.288], [8.351, 8.59, 18.38], [2.039, 8.356, 15.171], [0.578, 2.085, 16.302], [8.29, 10.149, 22.276], [10.033, 5.55, 17.156], [3.057, 8.864, 19.9], [9.959, 3.572, 20.518], [6.474, 6.401, 16.903], [8.291, 7.424, 22.473], [3.136, 6.095, 20.605], [6.448, 6.011, 20.625], [4.902, 10.091, 20.088], [3.148, 6.258, 16.788], [6.605, 0.813, 20.567], [10.023, 7.12, 18.818], [6.541, 1.059, 22.764], [3.012, 0.837, 20.615], [2.966, 3.469, 20.51], [10.041, 10.188, 24.23], [1.292, 8.894, 23.86], [4.791, 10.146, 22.279], [1.293, 2.176, 22.474], [8.393, 9.939, 20.169], [4.708, 4.701, 20.184], [4.792, 4.897, 22.279], [6.542, 2.494, 24.29], [6.542, 10.185, 24.235], [4.792, 8.892, 23.863], [5.217, 8.659, 15.46], [8.291, 2.175, 22.473], [3.041, 1.059, 22.765], [6.63, 7.297, 18.901], [1.291, 7.424, 22.472], [2.946, 7.186, 18.824], [10.04, 6.31, 22.765], [4.792, 3.643, 23.862], [10.333, 6.951, 14.523], [4.823, 1.213, 18.805], [8.766, 3.66, 14.849], [7.873, 6.546, 13.57], [5.211, 8.907, 18.156], [4.16, 3.774, 18.326], [4.904, 5.018, 16.821], [5.198, 5.644, 14.855], [4.578, 6.624, 12.171], [8.504, 3.438, 18.34], [8.269, 4.798, 10.924], [1.516, 6.55, 15.552], [3.032, 3.219, 12.561], [6.828, 2.276, 14.986], [3.562, 3.403, 15.527], [7.263, 0.831, 13.995], [10.018, 3.557, 16.963], [4.32, 4.945, 13.24], [2.001, 2.698, 14.624], [2.159, 0.791, 14.745], [6.188, 3.305, 16.7], [8.391, 10.083, 16.752], [2.591, 5.606, 14.016], [6.464, 3.517, 19.881], [10.225, 10.11, 16.194], [0.532, 9.827, 12.07], [6.629, 7.288, 15.07], [10.017, 6.086, 20.619]]}, "run_times": ["melt and quench of 2 cells with the learned potential PET-MAD, 64 runs (172 atoms): 4,223 to 6,069 s each on 4 vCPUs (AMD EPYC).", "r²SCAN relaxation, 127 runs (172 atoms): 439 to 5,403 s each on 16 vCPUs (AMD EPYC, Intel Xeon).", "HSE06 single point, 4 runs (172 atoms): 706 to 1,193 s each on 16 vCPUs (AMD EPYC, Intel Xeon)."]}